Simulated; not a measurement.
{"formula": "La2Ir4GeSb3", "space_group": "P-4m2", "property": "Mössbauer parameters", "of": {"nucleus": "121Sb"}, "method": {"name": "r²SCAN", "program": "dft", "known_error": "In our tests its isomer shifts missed 16 measured ones by 0.5 mm/s on average, and its quadrupole couplings missed 83 measured ones of various elements, three of them Sb's, by 10% in the median."}, "notes": ["The parameters are for atoms at rest. Velocities are for the γ ray of 37.13 keV. The coupling is eQVzz, for the ground level's tabulated quadrupole moment Q of −543 mb (Stone, IAEA, INDC(NDS)-0833, 2021). A site's number counts its element's sites in the structure's order.", "The isomer shift is against InSb, from the density at the nucleus by a straight line that is fitted to the measured shifts of 16 sites. In our tests that line put InSb itself at +0.47 mm/s, and not at zero. How well it ranks similar crystals hasn't been tested.", "Spin–orbit coupling is left out, which can move the gradients at and beside Ir and Sb. In our tests it moved some heavy elements' by next to nothing, and Bi's in Bi₂Se₃ by over half."], "values": {"sites": {"Sb1": {"isomer_shift_mm_per_s": 2.52, "quadrupole_coupling_mm_per_s": 3.86, "Vzz_1e21_V_per_m2": -8.81, "asymmetry": 0, "Vzz_axis": "along c"}, "Sb2": {"isomer_shift_mm_per_s": 2.57, "quadrupole_coupling_mm_per_s": 2.07, "Vzz_1e21_V_per_m2": -4.72, "asymmetry": 0.14, "Vzz_axis": "along c (towards a neighbouring Ir)"}}, "mean_isomer_shift_mm_per_s": 2.56}, "structure": {"cell": {"a": 4.446, "c": 10.63}, "sites": [["La", "2g", 0, 0.5, 0.2586], ["Ir", "1a", 0, 0, 0], ["Ir", "1b", 0.5, 0.5, 0], ["Ir", "2g", 0, 0.5, 0.6191], ["Ge", "1c", 0.5, 0.5, 0.5], ["Sb", "1d", 0, 0, 0.5], ["Sb", "2g", 0, 0.5, 0.8621]], "relaxed_in": "r²SCAN", "starting_structure": "a calculated one from the Alexandria database"}, "ground_state": {"method": "r²SCAN", "program": "dft", "energy_above_hull_meV_per_atom": 27, "magnetic_order": "none"}, "notes_on_the_results": {"notes": ["By Löwdin's projections, Sb1's valence shell holds 1.46 s and 3.30 p electrons, of which the p orbital along the axis of Vzz holds 1.19 electrons, and the two across it 1.06 each on average; Sb2's valence shell holds 1.51 s and 3.41 p electrons, of which the p orbital along the axis of Vzz holds 1.14 electrons, and the two across it 1.14 each on average. These counts move charge from anions to cations, so they compare only between sites with like neighbours, and to about 0.03 electron. In our tests an imbalance of under 0.2 electron followed the gradient poorly. In a few test crystals an s electron was worth about −19 mm/s of shift, and a p electron +1."]}, "run_times": {"this_property": ["r²SCAN single point with electric field gradients (10 atoms, 1,960 k-points): 36 s on 16 vCPUs (AMD EPYC).", "r²SCAN single point with electric field gradients (10 atoms, 864 k-points): 61 s on 4 vCPUs (AMD EPYC).", "r²SCAN single point (10 atoms, 432 k-points): 45 s on 4 vCPUs (AMD EPYC).", "Together these used 17 vCPU-minutes."]}}